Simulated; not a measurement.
{"formula": "YPd2Ge2", "space_group": "I4/mmm", "property": "dilute substitutional solute", "of": {"solute": "Ta"}, "method": {"name": "r²SCAN supercell, relaxed in a fixed cell and corrected for its strain", "program": "dft", "known_error": "In pure non-magnetic metals, plain r²SCAN missed 22 measured heats of solution by 0.13 eV on average and up to 0.5, 32 changes of volume by 0.6 Å³ and up to 3.8, with transition metals' the worst, and 18 bindings with a vacancy by 0.07 eV and up to 0.2, and all three heats at saturation were 0.3 to 0.7 eV too high; no compound was checked."}, "notes": ["One atom of Ta took the place of one of Pd or Y or Ge in a supercell of 50 atoms that repeats every 9.5 Å, and the atoms were relaxed in the fixed cell. Each of three unlike sites was calculated."], "caution": "Some of these results are doubtful; see the notes after them.", "values": {"replaces": "Pd", "heat_of_solution_from_its_element_eV": 0.32, "chemical_potential_of_the_replaced_atom_for_that_heat_from_its_element_eV": -0.97, "heat_of_solution_at_saturation_eV": 0.98, "change_of_volume_Å3_per_solute_atom": 5.2}, "structure": {"cell": {"a": 4.233, "c": 10.152}, "sites": [["Y", "2a", 0, 0, 0], ["Pd", "4d", 0, 0.5, 0.25], ["Ge", "4e", 0, 0, 0.3806]], "relaxed_in": "r²SCAN", "starting_structure": "a calculated one from the Open Quantum Materials Database"}, "ground_state": {"method": "r²SCAN", "program": "dft", "energy_above_hull_meV_per_atom": 0, "magnetic_order": "none"}, "notes_on_the_results": {"notes": ["Its heat of solution on Pd is 0.32 eV, counted from bcc Ta (space group Im-3m). That is for the growth of the host that favours the solute most, with a chemical potential, counted from the element at 0 K, of −0.97 eV for Pd, in equilibrium with solid Y₅Pd₄Ge₆ (structure by analogy) and solid Y₂PdGe₆ (structure by analogy). The heat would be 1.62 eV on Y and 2.28 eV on Ge, in the growth that favours each. So those differences needn't be site preferences. The Ta prefers the site of Pd to that of Y by 1.61 eV where the host is grown poorest in Pd, the site of Pd to that of Y by 1.17 eV where it is poorest in Y, and the site of Pd to that of Y by 1.36 eV where it is poorest in Ge. At saturation the heat on Pd is 0.98 eV, with chemical potentials, counted from the elements at 0 K, of −0.66 eV for Ta and −0.97 eV for Pd, in equilibrium with solid Ta₅Ge₃ from our own calculations, solid Y₅Pd₄Ge₆ (structure by analogy) and solid Y₂PdGe₆ (structure by analogy). That heat depends on how stable solid Ta₅Ge₃, solid Y₅Pd₄Ge₆ and solid Y₂PdGe₆ really are, for which only a predicted structure was used. The higher the heat at saturation, the less dissolves.", "With the Ta on Pd, relaxing moves the nearest atoms: 4 Ge by 0.05 Å outwards on average; 4 Pd by 0.03 Å inwards on average. The Ta stays on the site, and as nearest neighbours has 4 Ge at 2.54 Å and 4 Pd at 2.94 to 2.98 Å. By the cell's stress and the host's bulk modulus, each atom of Ta would swell the crystal by 5.2 Å³, or 28% of a mean atom's volume. The Ta has next to no moment.", "On Y the Ta would change the volume by −8.5 Å³, and has 10 Ge at 2.86 to 3.97 Å, 8 Pd at 3.06 to 3.59 Å and 1 Y at 3.80 Å. On Ge it would change the volume by +7.9 Å³, and has 1 Ge at 2.48 Å and 4 Pd at 2.50 Å.", "No site between the atoms was calculated. Each cell was relaxed again after the Ta had been pushed 0.3 Å off its place, so that no symmetry could hold it. That lowered the cell's energy by 0.03 eV for the lone Ta on Y, and the results above are for that form. A lower form may still have been missed. Zero-point motion and the entropy of vibrations are left out.", "The remaining notes are on the crystal's structure and ground state.", "Learned potentials relaxed some other structures of this formula and put them higher, and DFT didn't calculate them, so one may still be lower."]}, "run_times": {"this_property": ["Choice of a supercell: 3 s on 16 vCPUs (AMD EPYC).", "r²SCAN single point, 11 runs: from 27 s (5 atoms, 1,750 k-points) to 4.9 min (50 atoms, 175 k-points) on 16 vCPUs (AMD EPYC), summing to 22 min.", "r²SCAN relaxation in a fixed cell, 10 runs (50 atoms, 18 k-points): from 31 s (4 steps) to 84 s (5 steps) on 16 vCPUs (AMD EPYC), summing to 9.5 min.", "Together these used 8.5 vCPU-hours.", "Its runs, timed or not, include those on the perfect crystal, but not any shared ones behind its elements' energies and its competing phases."]}}